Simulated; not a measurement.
{"formula": "NH4VO(PO4)·H2O", "space_group": "P2_1", "property": "band gap", "method": {"name": "HSE06, without phonons or spin–orbit coupling", "program": "dft", "known_error": "In our tests on seven magnetic oxides of Ti or V, HSE06's gap was 0.9 to 2.2 eV wider than the measured one."}, "notes": ["The least direct gap is taken within one spin.", "HSE06's band edges were sought on its k-mesh, at points where the ground state's bands lie at or near their edges, and where its own levels pointed to a narrower gap. So a place that symmetry doesn't fix is usually taken from those bands, and is only rough.", "Excitations within a partly filled d shell can absorb light far below this gap.", "Coordinates of k are in the reciprocal axes of the conventional cell.", "The remaining notes are on the crystal's structure and ground state.", "r²SCAN+U+rVV10 can choose the wrong magnetic order, or give one to a crystal that really has none.", "A U can give moments to a compound with one d electron that really has none, as it does the metal SrVO₃, and VO₂, whose ions really pair."], "caution": "The crystal's structure or ground state is in some doubt; see the notes after the results.", "structure": {"cell": {"a": 7.666, "b": 4.715, "c": 8.42, "beta": 117.31}, "sites": [["N", "2a", 0.1391, 0, -0.1332], ["H", "2a", 0.0676, 0.0411, 0.419], ["H", "2a", 0.0128, 0.9752, 0.7514], ["H", "2a", 0.1316, 0.18, -0.0665], ["H", "2a", 0.1573, 0.8212, -0.0542], ["H", "2a", 0.243, 0.9339, 0.3807], ["H", "2a", 0.2566, 0.0206, 0.8392], ["V", "2a", 0.3534, 0.4099, 0.5885], ["P", "2a", 0.3867, 0.4648, 0.2198], ["O", "2a", 0.1915, 0.5098, 0.0603], ["O", "2a", 0.1812, 0.1007, 0.4019], ["O", "2a", 0.155, 0.5457, 0.5769], ["O", "2a", 0.3923, 0.5987, 0.396], ["O", "2a", 0.4371, 0.1483, 0.2463], ["O", "2a", 0.4418, 0.133, 0.7852]], "relaxed_in": "r²SCAN+U+rVV10 (U = 1 eV on V)", "starting_structure": "a measured one from the Crystallography Open Database"}, "values": {"band_gap_eV": 3.99, "gap_type": "indirect, but nearly direct", "valence_top_at": "near k = (0.02, 0.27, −0.48)", "conduction_bottom_at": "zone-boundary point k = (0.5, 0, −0.5)", "least_direct_gap_eV": 4.01, "least_direct_gap_at": "near k = (0.5, 0.2, −0.5)", "sizes_of_the_largest_moments_within_atomic_spheres_μB": {"V": 0.72}}, "ground_state": {"method": "r²SCAN+U+rVV10", "program": "dft", "energy_above_hull_meV_per_atom": 19, "band_gap_eV": 2.3, "magnetic_order": "ferromagnetic", "kind_of_order_is_decided_in_this_method": false}, "notes_on_the_results": {"notes": ["Both edges belong to the majority spin.", "The remaining notes are on the crystal's structure and ground state.", "The crystal's relaxation moved far from the starting structure.", "Its cell's a ends 13% longer than in the measured structure from which it began, which is beyond the usual error.", "The magnetic order is undecided, since the lowest states are too close to rank with confidence."]}, "run_times": {"this_property": ["HSE06 single point with band energies (30 atoms, 45 k-points, bands at 9 k-points, spin-polarised): 2.0 min on 16 vCPUs (AMD EPYC)."]}}